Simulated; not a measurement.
{"property": "capture of carriers at a defect's level", "host": "4H-SiC", "formula": "SiC", "space_group": "P6_3mc", "defect": "B on a site of Si next to Cl on a site of C", "symbol": "B_Si–Cl_C", "level": "(+1/0)", "lies_on": "the hexagonal site of C and the quasi-cubic site of Si", "series": ["Capture at the levels of B_Si–Cl_C in 4H-SiC", "Capture at the (+1/0) level of B_Si in 4H-SiC, alone and with a neighbouring defect", "Capture at the (+1/0) level of Cl_C in 4H-SiC, alone and with a neighbouring defect"], "method": "Every value is calculated by DFT, and not measured, in our plane-wave PAW DFT code. Each is under its method's name: the screened hybrid HSE06; DD-r²SCAN, which is r²SCAN with a share of 1/ε∞ = 0.151 of unscreened exact exchange; the middle-range hybrid HISS; or plain r²SCAN, whose gap is too narrow. The cell has 160 sites, on r²SCAN's lattice, with a shifted 2×2×2 k-mesh and smooth cutoffs centred on 390 eV (HSE06, DD-r²SCAN, HISS and r²SCAN). Each charge's start came from a search of many sites, shapes and spins in r²SCAN and HSE06, on an earlier build. HSE06 relaxed those starts. To find two states that a downhill path joins, one charge's structure is then given the other charge and relaxed. Each method relaxed both states at those spins, and followed each along the line through the minima, with closed shells kept unpolarised. Lower electronic states were searched for at both minima's structures, and not at the other points. The points take a looser SCF tolerance than the default, which moved a test's energy by under 0.2 meV. Where the carrier leaves its orbital on the defect, the difference of the two curves is extended as a straight line. Levels have Kumagai and Oba's correction (Phys. Rev. B 89, 195205), and count from that method's own band edges. The ions beyond the cell are added, as a second vibration that a point charge displaces, to the relaxation energies, Huang–Rhys factors, light, barriers and cross-sections. Cross-sections follow Alkauskas, Yan and Van de Walle (Phys. Rev. B 90, 075202), on each method's anharmonic curves. All take HSE06's electron–phonon coupling with the bands within 26 meV of the edge, uncorrected for the cell's charge, and a point charge's Sommerfeld factor at HSE06's harmonic mean mass. That analysis is by our own code. There is no spin–orbit coupling, dispersion term, vibrational entropy or narrowing of the gap by vibrations.", "lab_check": {"result": "This kind missed most of the marks that were set before it was compared with measurements. Only its levels passed. The figures are HSE06's, mostly for Si, Ge and GaN, and no gate oxide or silicon nitride was checked.", "levels": "Passed in HSE06 and DD-r²SCAN, and missed in the other two. 55 of 57 were found, and missed by 0.13 eV on average (10% of the gap), and by up to 0.67. DD-r²SCAN's missed by 0.13, HISS's by 0.18 and r²SCAN's by 0.28. Differences within a host missed by 0.14 eV, which is 90% of their mean size, though those over 0.2 eV had the right sign in 93% of pairs. The only three in oxides (Ga₂O₃ and ZnO) were all about 0.4 eV too shallow (34 to 71% of their depth). HSE06's gaps of GaN and AlN are 8% too narrow, and the other hybrids' 5 to 16% too wide. Oxides' gaps may be further off.", "relaxation_energies": "Missed. 20 were too large by 0.17 eV on average (53% of the measured mean), as an offset and not a factor, and the other hybrids' were larger still. In GaN about 0.07 eV of that comes from how the measured ones are defined. Changes within a host were good to 28%, and those over 0.1 eV had the right sign in 96% of pairs. Ten phonon energies were 37% too low, largely as they leave out the ions beyond the cell.", "light": "Missed. All 16 energies were too low, by 0.45 eV on average (17%; DD-r²SCAN's missed by 12% and HISS's by 11%) and by up to 1.3 in ZnO, though changes over 0.2 eV within a host all had the right sign. Ten widths in GaN were within 11% on average, but their order was unreliable.", "cross_sections": "Missed badly. 30 of 44 got a value. The 16 that release under three times their relaxation energy were off by a median factor of 10, and by up to 10⁵. The other 14 were off by a median factor of about 6,000, and by up to 10¹⁰ or more, nearly all too low, as were all 7 at attractive centres.", "barriers": "Missed. The cross-sections' own had a value for only 11, which missed by 0.02 eV on average, or as much as their size. Of the 16 classical barriers on the curves, 8 were under 0.1 eV, and the rest were 0.12 to 2.3 eV. So a high barrier or a small cross-section here doesn't show that the real capture is slow."}, "known_error": "A random sample, of 69 levels of 25 defects, was repeated in HSE06 in a cell about twice as large, at one k-point. In gaps over 2 eV the levels moved by 0.3% of the gap on average, the relaxation energies by 1.5% of their mean and the barriers by 5% of theirs. In narrower gaps those were 1.3%, 7% and 27%, the last mostly in a few cases. Cross-sections typically moved under twofold, but at worst by over 10⁵ (in Ge). By the later, fuller set of those repeats, about one in nine distances between the minima, and one in seven Huang–Rhys factors, moved by 10% or more. Searching 26 crossings in all coordinates changed their barriers by about 20% of their mean, and lowered 5 by over 0.1 eV. In a small cell, VASP's HSE06 repeated 172 sums of the two relaxation energies to 0.3% of their mean in the wider gaps, and to 0.5% in the narrower. In one more it ended in another electronic state, and was 55% higher. A barrier that rests on an extended curve is rough. Searching 61 defects again, with three times the random moves, found a lower state at 7 of their 183 stable charges (4%).", "definitions": "Q is the mass-weighted distance along the straight line from the higher charge's minimum (x = 0) to the lower's (x = 1). A charge's relaxation energy is its energy at the other's structure above its own minimum. Its phonon energy is from the cell's curvature along Q about that minimum, and its Huang–Rhys factor counts the phonons in its relaxation. A barrier on the curves is the least classical energy at which the two states meet, with the carrier at its band's edge. Tunnelling or a crossing off the line can make a real activation energy far lower, and a repulsive centre's field adds to it. Marcus's is (released − λ)²/4λ, for the mean relaxation energy λ, where the two are within twofold. A capture is inverted if it releases more than the final charge's relaxation energy. Light's energies are vertical ones, between the level and that band's edge. They're given where they lie in the gap and both charges keep the carrier on the defect, and don't show that it glows. A width is at half height, for a Gaussian. It takes one vibration along the line for all those in the cell, and so is narrower than they would give wherever soft and stiff ones both take part. A cross-section is for direct capture by many phonons alone, into one final structure, and is the coefficient over √(3kT/m), with the density-of-states mass. It leaves out capture through excited or hydrogen-like states, other vibrations, Auger capture and light, so a real one can be far larger. The carrier is taken to be in its band, though many oxides trap holes by themselves. A host's atom between the sites, with an empty site beside it, has sometimes just swung aside by about 1 Å, with its bonds whole. A small v is a vacancy.", "band_gap_eV": {"HSE06": 3.14, "DD-r²SCAN": 3.5, "HISS": 3.68, "r²SCAN": 2.61}, "level_above_valence_band_eV": {"HSE06": 2.58, "DD-r²SCAN": 2.76, "HISS": 2.99, "r²SCAN": 2.16}, "distance_between_the_minima_u½Å": {"HSE06": 0.99, "DD-r²SCAN": 1.0, "HISS": 1.02, "r²SCAN": 0.96}, "longest_move_of_an_atom_Å": {"HSE06": 0.13, "DD-r²SCAN": 0.13, "HISS": 0.13, "r²SCAN": 0.13}, "part_of_each_relaxation_energy_from_ions_beyond_the_cell_eV": 0.09, "states": [{"charge": 1, "net_spin_μB": 1, "structure_in_HSE06": "One Cl lies on a 4-fold site of C, with 3 Si at 2.20 to 2.49 Å and 1 B at 2.35 Å. One B lies 0.48 Å from a 4-fold site of Si, with 3 C at 1.64 to 1.65 Å. Those two atoms are 2.35 Å apart.", "relaxation_energy_eV": {"HSE06": 0.49, "DD-r²SCAN": 0.55, "HISS": 0.6, "r²SCAN": 0.45}, "phonon_energy_meV": {"HSE06": 54, "DD-r²SCAN": 59, "HISS": 61, "r²SCAN": 54}, "Huang_Rhys_factor": {"HSE06": 8.2, "DD-r²SCAN": 8.6, "HISS": 9.2, "r²SCAN": 7.5}}, {"charge": 0, "net_spin_μB": 0, "structure_in_HSE06": "One Cl lies on a 4-fold site of C, with 3 Si at 2.19 to 2.63 Å and 1 B at 2.36 Å. One B lies 0.48 Å from a 4-fold site of Si, with 3 C at 1.64 to 1.65 Å. Those two atoms are 2.36 Å apart. Of the host's other atoms, these have drawn together: Si–Si from 3.08 to 2.49 Å, Si–Si from 3.08 to 2.49 Å and Si–Si from 3.08 to 2.47 Å.", "relaxation_energy_eV": {"HSE06": 0.34, "DD-r²SCAN": 0.39, "HISS": 0.44, "r²SCAN": 0.31}, "phonon_energy_meV": {"HSE06": 55, "DD-r²SCAN": 58, "HISS": 61, "r²SCAN": 52}, "Huang_Rhys_factor": {"HSE06": 5.4, "DD-r²SCAN": 6.0, "HISS": 6.5, "r²SCAN": 5.0}}], "electron_capture": {"reaction": "B_Si–Cl_C(+1) + e⁻ → B_Si–Cl_C(0)", "centre": "attractive", "energy_released_eV": {"HSE06": 0.56, "DD-r²SCAN": 0.74, "HISS": 0.69, "r²SCAN": 0.45}, "barrier_on_the_curves_eV": {"HSE06": 0.07, "HISS": 0.07, "r²SCAN": 0.03}, "Marcus's_barrier_eV": {"HSE06": 0.01, "DD-r²SCAN": 0.04, "HISS": 0.01, "r²SCAN": 0.0}, "emitted_light_eV": {"HSE06": 0.22, "DD-r²SCAN": 0.34, "HISS": 0.25, "r²SCAN": 0.14}, "absorbed_light_that_frees_the_carrier_eV": {"HSE06": 1.06, "DD-r²SCAN": 1.29, "HISS": 1.29, "r²SCAN": 0.9}, "doubts_on_the_cross_section": "A value over 1.2e-13 cm² passes what s-wave scattering allows at 300 K, so it only shows that the capture is very fast.", "direct_multiphonon_cross_section_at_300_K_cm²": {"HSE06": 8.2e-14, "DD-r²SCAN": 2.7e-14, "HISS": 7.4e-14, "r²SCAN": 1.4e-13}, "its_range_among_the_hybrids_in_decades": 0.5, "in_HSE06": {"coupling_eV_per_u½Å": 0.098, "coupling_taken_at": "B_Si–Cl_C(0)", "Sommerfeld_factor_at_300_K": 9.5, "coefficient_at_300_K_cm³_per_s": 1.6e-06, "cross_section_cm²": {"150 K": 1.5e-13, "450 K": 6.2e-14}, "its_activation_energy_near_300_K_eV": -0.02}}, "hole_capture": {"reaction": "B_Si–Cl_C(0) + h⁺ → B_Si–Cl_C(+1)", "centre": "neutral", "energy_released_eV": {"HSE06": 2.58, "DD-r²SCAN": 2.76, "HISS": 2.99, "r²SCAN": 2.16}, "barrier_rests_on_an_extended_curve_in": "HSE06, DD-r²SCAN, HISS and r²SCAN", "Marcus's_barrier_eV": {"HSE06": "over 2.5", "DD-r²SCAN": "over 2.5", "HISS": "over 2.5", "r²SCAN": 2.08}, "emitted_light_eV": {"HSE06": 2.09, "DD-r²SCAN": 2.22, "HISS": 2.39, "r²SCAN": 1.71}, "its_width_at_0_K_eV": {"HSE06": 0.47, "DD-r²SCAN": 0.49, "HISS": 0.52, "r²SCAN": 0.45}, "absorbed_light_that_frees_the_carrier_eV": {"HSE06": 2.92, "DD-r²SCAN": 3.16, "HISS": 3.43, "r²SCAN": 2.47}, "doubts_on_the_cross_section": "In HSE06 the capture releases over three times its relaxation energy, where one vibration gives far too little, and other routes usually take over.", "direct_multiphonon_cross_section_at_300_K_cm²": {"HSE06": "under 1e-24", "DD-r²SCAN": "under 1e-24", "HISS": "under 1e-24", "r²SCAN": 2.7e-24}, "in_HSE06": {"coupling_eV_per_u½Å": 0.0058, "coupling_taken_at": "B_Si–Cl_C(+1)", "Sommerfeld_factor_at_300_K": 1.0}}, "agreement_between_methods": {"the_level_lies": {"in the gap's upper half": "HSE06, DD-r²SCAN, HISS and r²SCAN"}, "the_lower_barrier_on_the_curves_is": {"the electron's": "HSE06, DD-r²SCAN, HISS and r²SCAN"}, "the_electron's_capture_is": {"inverted": "HSE06, DD-r²SCAN, HISS and r²SCAN"}, "the_hole's_capture_is": {"inverted": "HSE06, DD-r²SCAN, HISS and r²SCAN"}, "range_of_λ_among_the_hybrids_as_percent_of_its_mean": 22}, "atoms_in_HSE06": {"orbital_that_takes_the_carrier": "By Löwdin's projections at x = 0.5 and one k-point, which can make like atoms differ, it has 31% on Si3 (mostly p), and 22% on the half of the atoms that is furthest from the defect.", "bonds_and_near_distances_that_change_most_Å_from_+1_to_0": ["Si3–Si5 2.634 → 2.474", "Si6–Si3 2.636 → 2.489", "Si3–Si4 2.637 → 2.490", "Si3–Cl1 2.489 → 2.626", "Si5–C5 1.899 → 1.946", "Si6–C4 1.890 → 1.932"], "columns": "atom | place at x = 0, in Å from the defect's middle | move to x = 1, in Å | moments at x = 0 and 1, in μB | Bader charges likewise", "nearest_atoms": ["Cl1 | 0.00 -1.11 -0.40 | 0.00 0.00 0.00 | 0.02 0.00 | -0.85 -0.85", "B1 | 0.00 1.11 0.40 | 0.00 0.00 0.00 | 0.01 0.00 | 1.86 1.86", "C1 | -1.41 1.52 -0.33 | 0.00 0.01 0.00 | 0.00 0.00 | -2.72 -2.73", "C2 | 1.41 1.52 -0.33 | 0.00 0.00 0.00 | 0.00 0.00 | -2.72 -2.73", "C3 | 0.00 0.71 1.99 | 0.00 0.00 0.00 | 0.00 0.00 | -2.73 -2.74", "Si1 | -1.79 -2.17 0.33 | 0.01 0.01 -0.01 | 0.01 0.00 | 2.86 2.86", "Si2 | 0.00 -1.13 -2.60 | 0.00 0.00 0.02 | 0.00 0.00 | 2.85 2.86", "Si3 | 2.02 -2.30 0.43 | 0.11 -0.06 0.05 | 0.25 0.00 | 2.45 1.98", "C4 | 3.09 -6.47 -0.39 | 0.00 0.02 0.01 | 0.01 0.00 | -2.85 -2.85", "Si4 | 4.64 -2.02 0.25 | -0.05 -0.03 0.02 | 0.06 0.00 | 2.84 2.82", "Si5 | 3.10 -2.91 2.75 | 0.00 0.00 -0.07 | 0.07 0.00 | 2.83 2.80", "Si6 | 3.11 -4.69 0.25 | 0.00 0.05 0.02 | 0.06 0.00 | 2.84 2.81", "C5 | 3.09 -2.90 4.65 | 0.00 0.00 -0.02 | 0.01 0.00 | -2.85 -2.85"]}, "curves_in_HSE06": {"columns": "x | Q in u½Å | the cell's energy in eV above its own minimum, of B_Si–Cl_C(+1) | of B_Si–Cl_C(0). Brackets mark a point that the curve leaves out, as one charge's electrons are changing their state there or before it, and a dash one that wasn't obtained.", "points": ["-3.18 | -3.15 | 2.603 | –", "-2.68 | -2.66 | 1.731 | –", "-1.46 | -1.45 | 0.497 | (0.984)", "-0.61 | -0.61 | 0.114 | 0.538", "0.00 | 0.00 | 0.000 | 0.254", "0.25 | 0.25 | 0.023 | 0.156", "0.50 | 0.50 | 0.095 | 0.075", "0.75 | 0.74 | 0.221 | 0.020", "1.00 | 0.99 | 0.406 | 0.000", "1.67 | 1.65 | 1.217 | 0.188", "2.16 | 2.14 | (2.144) | 0.635", "2.66 | 2.64 | (3.399) | 1.426", "3.16 | 3.14 | (5.007) | 2.624"]}, "host_crystal": {"primitive_cell_Å": ["3.0779 0.0000 0.0000", "-1.5390 2.6655 0.0000", "0.0000 0.0000 10.0772"], "supercell_matrix": [[0, 4, 0], [2, -1, -1], [-5, -2, 0]], "nearest_image_Å": 12.3, "means_over_directions_in_r²SCAN": {"optical_permittivity": 6.64, "static_permittivity": 10.0, "mean_longitudinal_optical_phonon_meV": 121}, "masses_of_one_band_and_valley_in_HSE06": {"electron": {"density_of_states": 0.35, "harmonic_mean": 0.34}, "hole": {"density_of_states": 1.6, "harmonic_mean": 0.68}}}, "run_times": ["HSE06 relaxation and search for lower electronic states in our DFT code, 3 runs (160 atoms): 21 to 29 s each on one H100.", "HSE06 in our DFT code: both charges' relaxations, the points of both curves, and the searches for lower electronic states (160 atoms): 166 s on one H100.", "HSE06 relaxation of the perfect supercell, and band edges in the primitive cell, in our DFT code (160 atoms): 12 s on one H200.", "HSE06 electron–phonon couplings with the band edges in our DFT code (160 atoms): 89 s on one H100.", "DD-r²SCAN in our DFT code: both charges' relaxations, the points of both curves, and the searches for lower electronic states (160 atoms): 212 s on one H100.", "DD-r²SCAN relaxation of the perfect supercell, and band edges in the primitive cell, in our DFT code (160 atoms): 15 s on one H100.", "HISS in our DFT code: both charges' relaxations, the points of both curves, and the searches for lower electronic states (160 atoms): 237 s on one H100.", "HISS relaxation of the perfect supercell, and band edges in the primitive cell, in our DFT code (160 atoms): 33 s on one H200.", "r²SCAN in our DFT code: both charges' relaxations, the points of both curves, and the searches for lower electronic states (160 atoms): 1,001 s on 32 vCPUs (AMD EPYC 9755).", "r²SCAN relaxation of the perfect supercell, and band edges in the primitive cell, in our DFT code (160 atoms): 17 s on 32 vCPUs (AMD EPYC)."]}